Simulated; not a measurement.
{"formula": "LiBaAgGeS4", "space_group": "I-4", "property": "phonon spectrum", "method": {"name": "harmonic phonons by finite displacements in r²SCAN", "program": "The DFT code for the forces and phonopy 4.13 for the dynamical matrices, with our own scripts for the force constants, their interpolation and the sums", "known_error": "In our tests of r²SCAN on insulators without moments, the highest optical frequency at Γ, without any longitudinal shift, was typically 1.3% from the measured one (91 crystals) and the entropy at 298 K 1.2% (62), with nine in ten within about 6 and 4%, but one soft polar mode was 30% too low. Those tests had phonopy's usual interpolation, and not this one, which hasn't been tested against measurement. It's least sure for the softest sound waves, which it can make too stiff or too soft, and so for the displacements, above all in layers, chains or molecules."}, "notes": ["The force constants are from frozen waves at 4 distinct wavevectors, on a superlattice that is at least 12 Å across.", "The LO–TO splitting is from Born charges and ε∞ found by perturbation theory with r²SCAN.", "The optical frequencies at Γ are without the shift of the longitudinal modes.", "The sums over the modes are given whether or not the crystal survives to each temperature, and leave out anharmonicity and thermal expansion.", "An instability between the calculated wavevectors could be missed, as could a weak one to a uniform strain.", "The Debye temperature is that of a Debye spectrum with the same mean frequency, and can lie far from the usual one, which rests on the sound waves.", "Wavevectors q are in the reciprocal axes of the conventional cell.", "The remaining notes are on the crystal's structure and ground state.", "r²SCAN puts Cu's and Ag's filled d levels too high, so such a compound's gap is typically 0.6 to 1.1 eV too narrow, and can close."], "structure": {"cell": {"a": 6.73, "c": 8.157}, "sites": [["Li", "2a", 0, 0, 0], ["Ag", "2b", 0, 0, 0.5], ["Ba", "2c", 0, 0.5, 0.25], ["Ge", "2d", 0, 0.5, 0.75], ["S", "8g", 0.1832, 0.3025, 0.9068]], "relaxed_in": "r²SCAN", "starting_structure": "a calculated one from the Open Quantum Materials Database"}, "values": {"has_imaginary_modes": false, "highest_frequency_cm-1": 420, "optical_frequencies_at_gamma_cm-1": [43, 64, 64, 107, 109, 109, 162, 162, 192, 199, 204, 211, 211, 224, 230, 337, 337, 364, 383, 389, 389], "highest_longitudinal_frequency_at_gamma_cm-1": 420, "frequencies_at_zone_boundary_cm-1": {"q = (1/2, 1/2, 0)": [36, 52, 53, 57, 72, 79, 88, 108, 127, 154, 156, 169, 198, 204, 207, 222, 232, 251, 333, 341, 374, 387, 393, 400], "q = (1/2, 0, 1/2)": [37, 56, 59, 64, 75, 78, 94, 115, 119, 145, 153, 174, 190, 206, 216, 226, 229, 242, 338, 345, 371, 385, 393, 406], "q = (0, 0, 1)": [42, 55, 55, 77, 77, 81, 116, 125, 125, 135, 145, 145, 194, 211, 211, 223, 238, 242, 347, 347, 370, 393, 393, 400]}, "dispersion_cm-1": {"(ζ, 0, 0)": {"ζ = 0": [0, 0, 0, 43, 63, 64, 107, 109, 118, 162, 168, 192, 199, 203, 211, 220, 224, 230, 337, 356, 364, 383, 389, 420], "ζ = 1/4*": [26, 31, 45, 51, 67, 68, 105, 110, 112, 159, 163, 180, 195, 206, 211, 222, 227, 236, 337, 352, 367, 384, 389, 416], "ζ = 1/2*": [37, 52, 55, 65, 77, 80, 104, 109, 116, 149, 153, 164, 196, 206, 214, 224, 230, 240, 338, 347, 371, 387, 392, 407], "ζ = 3/4*": [40, 55, 56, 74, 79, 81, 106, 119, 125, 145, 146, 152, 195, 207, 213, 223, 236, 241, 342, 347, 372, 390, 396, 398], "ζ = 1": [42, 55, 55, 77, 77, 81, 116, 125, 125, 135, 145, 145, 194, 211, 211, 223, 238, 242, 347, 347, 370, 393, 393, 400]}, "(ζ, ζ, 0)": {"ζ = 0": [0, 0, 0, 43, 63, 64, 107, 109, 118, 162, 168, 192, 199, 203, 211, 220, 224, 230, 337, 356, 364, 383, 389, 420], "ζ = 1/8*": [20, 22, 37, 44, 63, 68, 105, 108, 116, 160, 164, 189, 196, 199, 216, 218, 225, 237, 337, 353, 366, 383, 389, 418], "ζ = 1/4*": [32, 40, 47, 61, 64, 80, 99, 106, 115, 157, 158, 179, 195, 197, 215, 222, 227, 246, 338, 346, 369, 385, 389, 412], "ζ = 3/8*": [35, 50, 53, 57, 69, 83, 92, 108, 121, 154, 156, 172, 196, 199, 212, 223, 230, 250, 337, 340, 372, 387, 391, 405], "ζ = 1/2": [36, 52, 53, 57, 72, 79, 88, 108, 127, 154, 156, 169, 198, 204, 207, 222, 232, 251, 333, 341, 374, 387, 393, 400]}, "(0, 0, ζ)": {"ζ = 0": [0, 0, 0, 44, 63, 63, 109, 109, 117, 162, 162, 192, 199, 211, 211, 211, 230, 255, 337, 337, 364, 389, 389, 407], "ζ = 1/4*": [24, 24, 32, 51, 64, 64, 111, 111, 112, 160, 160, 183, 193, 212, 212, 220, 230, 253, 338, 338, 366, 389, 389, 405], "ζ = 1/2*": [39, 42, 42, 66, 66, 78, 102, 117, 117, 154, 154, 162, 191, 212, 212, 229, 230, 249, 342, 342, 368, 390, 390, 401], "ζ = 3/4*": [41, 52, 52, 73, 73, 85, 107, 123, 123, 143, 148, 148, 192, 212, 212, 226, 235, 244, 346, 346, 370, 392, 392, 400], "ζ = 1": [42, 55, 55, 77, 77, 81, 116, 125, 125, 135, 145, 145, 194, 211, 211, 223, 238, 242, 347, 347, 370, 393, 393, 400]}}, "density_of_states": {"bin_width_cm-1": 25, "percent_of_modes": [0, 6, 14, 8, 9, 4, 9, 5, 11, 10, 0, 0, 0, 8, 4, 9, 3]}, "mean_frequency_cm-1": 196, "mean_frequency_by_element_cm-1": {"Li": 289, "Ag": 64, "Ba": 84, "Ge": 213, "S": 229}, "debye_temperature_of_the_mean_frequency_K": 376, "widest_gap_cm-1": 76, "branch_groups": [{"branches": 18, "range_cm-1": [0, 255], "kinetic_energy_percent": {"S": 48, "Ag": 17, "Ba": 17, "Ge": 11}}, {"branches": 2, "range_cm-1": [331, 356], "kinetic_energy_percent": {"Li": 76, "S": 22}}, {"branches": 1, "range_cm-1": [364, 376], "kinetic_energy_percent": {"S": 87}}, {"branches": 3, "range_cm-1": [383, 420], "kinetic_energy_percent": {"S": 66, "Ge": 30}}], "zero_point_energy_meV_per_atom": 36.5, "vibrational_free_energy_meV_per_atom": {"50 K": 36, "100 K": 31, "200 K": 12, "298 K": -18, "600 K": -150, "1000 K": -384}, "vibrational_entropy_J_per_K_mol_atoms": {"50 K": 4.8, "100 K": 12.3, "200 K": 24.5, "298 K": 33.1, "600 K": 49.7, "1000 K": 62.2}, "isochoric_heat_capacity_J_per_K_mol_atoms": {"50 K": 7.5, "100 K": 14.2, "200 K": 20.5, "298 K": 22.7, "600 K": 24.3, "1000 K": 24.7}, "isochoric_specific_heat_at_298_K_J_per_g_K": 0.401, "mean_on_site_force_constant_N_per_m": {"Li": 36, "Ag": 37, "Ba": 68, "Ge": 267, "S": 120}, "rms_displacement_along_one_axis_at_298_K_Å": {"Li": 0.15, "Ag": 0.169, "Ba": 0.106, "Ge": 0.093, "S": 0.109}, "rms_displacement_along_one_axis_at_0_K_Å": {"Li": 0.097, "Ag": 0.055, "Ba": 0.041, "Ge": 0.041, "S": 0.055}, "rms_displacement_by_axis_at_298_K_Å": {"Li": {"c": 0.178, "perpendicular to c": 0.134}, "Ag": {"c": 0.218, "perpendicular to c": 0.139}, "Ba": {"c": 0.102, "perpendicular to c": 0.108}, "Ge": {"c": 0.099, "perpendicular to c": 0.091}, "S": {"c": 0.117, "perpendicular to c": 0.104}}}, "ground_state": {"method": "r²SCAN", "program": "dft", "energy_above_hull_meV_per_atom": 0, "magnetic_order": "none"}, "notes_on_the_results": {"notes": ["For the interpolation, each force constant, apart from the dipoles' part, which is summed by Ewald's method, is shared among its pair's periodic images, with weights that fall as the seventh power of their distance, and the shares are then adjusted to meet Born and Huang's conditions of rotational invariance and zero stress. That leaves the modes at the superlattice's own wavevectors as they were calculated.", "The zone's boundary is listed only where a wave doubles the cell. The softest mode there has 82% of its kinetic energy on Ag and 14% on Ba, and moves the atoms mostly along c. Ag moves furthest.", "The dispersion's lines are in the reciprocal axes of the conventional cell, and run from Γ up to the wave that doubles the primitive cell. A point with * is interpolated, which is least sure for the lowest branches, and can make a real mode imaginary, or an imaginary one real. At ζ = 0 the longitudinal modes have their shift for that direction."]}, "run_times": {"this_property": ["r²SCAN single point, 15 runs (8 atoms, 128 k-points): 15 to 24 s each on 4 vCPUs (Intel Xeon), summing to 5.2 min.", "r²SCAN single point, 44 runs (16 atoms, 64 k-points): 8 to 23 s each on 16 vCPUs (Intel Xeon), summing to 11 min.", "r²SCAN DFPT permittivity and Born charges with their ground state (8 atoms, 96 k-points, further k-points of its own for the field's response): 15 s on 16 vCPUs (Intel Xeon).", "phonopy, phonon spectrum and thermal properties from given force constants (8 atoms): 2 s on 4 vCPUs (AMD EPYC).", "phonopy, phonon spectrum and thermal properties from given force constants (8 atoms): 19 s on 1 vCPU (Intel Xeon).", "phonopy, phonon density of states from given force constants (8 atoms): 8 s on 1 vCPU (Intel Xeon).", "phonopy, phonon dispersion from given force constants (8 atoms): 1 s on 1 vCPU (Intel Xeon).", "Together these used 3.3 vCPU-hours."]}}